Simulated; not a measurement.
{"formula": "RbTlIrF6", "space_group": "P-31c", "property": "a calculation that gave no result", "of": {"calculation": "magnetocrystalline anisotropy", "settings": {"functional": "r2SCAN", "self-consistent": false}}, "method": {"name": "magnetocrystalline anisotropy, for the crystal as relaxed in r²SCAN", "program": "dft"}, "notes": ["The remaining notes are on the crystal's structure and ground state.", "With spin–orbit coupling a gap in r²SCAN is usually too narrow, so it needn't be nearer the real one than the gap without.", "The magnetic orders were compared without spin–orbit coupling, which is strong on Ir, and can change which is lowest.", "r²SCAN can choose the wrong magnetic order, or give one to a crystal that really has none."], "caution": "The crystal's structure or ground state is in some doubt; see the notes after the results.", "structure": {"cell": {"a": 6.789, "c": 8.007}, "sites": [["Rb", "2c", "1/3", "2/3", 0.25], ["Tl", "2b", 0, 0, 0], ["Ir", "2d", "2/3", "1/3", 0.25], ["F", "12i", 0.0974, 0.4235, 0.6163]], "relaxed_in": "r²SCAN", "starting_structure": "a calculated one from the Alexandria database"}, "ground_state": {"method": "r²SCAN", "program": "dft", "energy_above_hull_meV_per_atom": 44, "magnetic_order": "antiferromagnetic", "kind_of_order_is_decided_in_this_method": false}, "notes_on_the_results": {"notes": ["The anisotropy is not settled, since second variation couldn't be solved, and self-consistent runs alone aren't made for an order of so low a symmetry. The finest k-mesh has 24 points, with a smearing of 0.05 eV.", "The remaining notes are on the crystal's structure and ground state.", "The magnetic order is undecided, since the lowest states are too close to rank with confidence.", "A distortion to a lower symmetry strains the crystal by up to 0.7% and shifts atoms by up to 0.06 Å, which is averaged out in the structure that is given.", "Without a U, the gap in r²SCAN of a compound with moments on an open d shell can be several times too narrow."]}, "run_times": {"this_calculation": ["r²SCAN single point with force-theorem magnetic anisotropy, stopped by an error (36 atoms, 24 k-points, spin-polarised): 6.6 min on 16 vCPUs (Intel Xeon).", "r²SCAN single point (36 atoms, 24 k-points, spin-polarised): 1.7 min on 16 vCPUs (Intel Xeon).", "pymatgen, Ewald sums of magnetic dipoles: 1 s on 4 vCPUs (Intel Xeon).", "Together these used 2.2 vCPU-hours."]}}